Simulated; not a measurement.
{"formula": "Mn3Ta2O8", "space_group": "I4_1/a", "property": "formation and cohesive energy", "units": {"formation energy": "eV per atom", "cohesive energy": "eV per atom"}, "notes": ["The measured volume is a single paper's, mostly at room temperature, and other papers' can differ from it by 1 or 2%.", "These energies are for 0 K, without zero-point motion, and without spin–orbit coupling unless their method names it.", "The starting structure is a measured one from the Crystallography Open Database, with 52 atoms in the primitive cell.", "The ground states with a U are in r²SCAN+U (U = 1.7 eV on Mn) and PBE+U (U = 3.9 eV on Mn).", "Each ground state has the lowest of a few collinear magnetic orders, which needn't be the real crystal's.", "A method without structure_from relaxed the crystal itself. Its time sums all of its runs on this crystal, with any search of magnetic orders. A method with structure_from starts from that ground state, whose runs its time leaves out, and so does one with relaxed_again_from, which then relaxes the crystal by its own method. Runs on elements and free atoms, which many crystals share, are mostly left out too. Machines differ, so like runs' times can differ severalfold. K-points are counted before symmetry."], "caution": "Some of these results are doubtful; see the notes after them.", "calculated": {"the local density approximation": [{"method": "LDA", "program": "our DFT code", "notes": ["Its PAW files were made for PBE, and in tests two programs' LDA formation energies typically differed by 0.01 eV per atom, and by 0.02 in oxides."], "values": {"formation energy": -2.29}, "volume_above_measured_percent": -4.8, "magnetic_order": "antiferromagnetic", "vCPU_hours": 6.8, "longest_run": "Our DFT code, LDA single point with band energies (52 atoms, 4×4×4 k-mesh, bands at 15 k-points, spin-polarised): 88 s on 16 vCPUs (AMD EPYC)"}], "GGAs": [{"method": "BLYP", "program": "our DFT code", "values": {"formation energy": -2.327}, "volume_above_measured_percent": 8.5, "magnetic_order": "antiferromagnetic", "vCPU_hours": 7.8, "longest_run": "Our DFT code, BLYP single point with band energies (52 atoms, 4×4×4 k-mesh, bands at 27 k-points, spin-polarised): 96 s on 16 vCPUs (AMD EPYC)"}, {"method": "PBE", "program": "VASP 6.6.1", "values": {"formation energy": -2.153}, "volume_above_measured_percent": 3.1, "magnetic_order": "antiferromagnetic"}, {"method": "PBE", "program": "our DFT code", "values": {"formation energy": -2.155}, "volume_above_measured_percent": 4.0, "magnetic_order": "ferrimagnetic, undecided", "vCPU_hours": 7.1, "longest_run": "Our DFT code, PBE single point (52 atoms, 16 k-points, spin-polarised, light settings): 2.1 min on 4 vCPUs (Intel Xeon)", "notes_on_the_results": {"notes": ["Its relaxed structure has space group I-4."]}}, {"method": "PBEsol", "program": "our DFT code", "values": {"formation energy": -2.146}, "volume_above_measured_percent": -1.2, "magnetic_order": "antiferromagnetic", "vCPU_hours": 7.5, "longest_run": "Our DFT code, PBEsol single point with band energies (52 atoms, 4×4×4 k-mesh, bands at 27 k-points, spin-polarised): 3.4 min on 16 vCPUs (Intel Xeon)"}, {"method": "PBEsol", "program": "VASP 6.6.1", "values": {"formation energy": -2.149}, "volume_above_measured_percent": -1.0, "magnetic_order": "antiferromagnetic"}, {"method": "revPBE", "program": "our DFT code", "values": {"formation energy": -2.066}, "volume_above_measured_percent": 7.6, "magnetic_order": "antiferromagnetic", "vCPU_hours": 4.0, "longest_run": "Our DFT code, revPBE single point with band energies (52 atoms, 4×4×4 k-mesh, bands at 27 k-points, spin-polarised): 81 s on 16 vCPUs (Intel Xeon)"}, {"method": "RPBE", "program": "our DFT code", "values": {"formation energy": -2.075}, "volume_above_measured_percent": 8.6, "magnetic_order": "antiferromagnetic", "vCPU_hours": 4.6, "longest_run": "Our DFT code, RPBE single point with band energies (52 atoms, 4×4×4 k-mesh, bands at 27 k-points, spin-polarised): 1.9 min on 16 vCPUs (Intel Xeon)"}], "GGAs with dispersion forces": [{"method": "BEEF-vdW", "program": "VASP 6.6.1", "values": {"formation energy": -2.271}, "volume_above_measured_percent": 5.7, "magnetic_order": "antiferromagnetic"}, {"method": "optB86b-vdW", "program": "VASP 6.6.1", "values": {"formation energy": -2.311}, "volume_above_measured_percent": 0.6, "magnetic_order": "antiferromagnetic"}, {"method": "optB88-vdW", "program": "VASP 6.6.1", "values": {"formation energy": -2.413}, "volume_above_measured_percent": 1.6, "magnetic_order": "antiferromagnetic"}, {"method": "PBE+D3", "program": "our DFT code", "caution": "Some of these results are doubtful; see the notes after them.", "values": {"formation energy": -2.217}, "volume_above_measured_percent": 0.5, "magnetic_order": "antiferromagnetic", "vCPU_hours": 6.5, "longest_run": "Our DFT code, PBE+D3 single point (52 atoms, 16 k-points, spin-polarised, light settings): 78 s on 16 vCPUs (Intel Xeon)"}, {"method": "rev-vdW-DF2", "program": "VASP 6.6.1", "values": {"formation energy": -2.297}, "volume_above_measured_percent": 0.8, "magnetic_order": "antiferromagnetic"}, {"method": "revPBE+D3", "program": "our DFT code", "caution": "Some of these results are doubtful; see the notes after them.", "values": {"formation energy": -2.179}, "volume_above_measured_percent": 0.4, "magnetic_order": "antiferromagnetic", "vCPU_hours": 6.6, "longest_run": "Our DFT code, revPBE+D3 single point with band energies (52 atoms, 4×4×4 k-mesh, bands at 37 k-points, spin-polarised): 68 s on 16 vCPUs (AMD EPYC)"}, {"method": "rVV10", "program": "VASP 6.6.1", "values": {"formation energy": -2.329}, "volume_above_measured_percent": 3.5, "magnetic_order": "antiferromagnetic"}, {"method": "vdW-DF-cx", "program": "VASP 6.6.1", "values": {"formation energy": -2.241}, "volume_above_measured_percent": -0.2, "magnetic_order": "antiferromagnetic", "notes_on_the_results": {"notes": ["Its formation energy is from antiferromagnetic fcc Mn (space group Fm-3m, not its usual form), bcc Ta (space group Im-3m) and O₂ molecules."]}}, {"method": "vdW-DF2", "program": "VASP 6.6.1", "values": {"formation energy": -2.528}, "volume_above_measured_percent": 9.5, "magnetic_order": "antiferromagnetic"}, {"method": "vdW-DF3-opt2", "program": "VASP 6.6.1", "values": {"formation energy": -2.321}, "volume_above_measured_percent": 0.4, "magnetic_order": "antiferromagnetic", "notes_on_the_results": {"notes": ["Its formation energy is from antiferromagnetic fcc Mn (space group Fm-3m, not its usual form), bcc Ta (space group Im-3m) and O₂ molecules."]}}], "meta-GGAs": [{"method": "MS2", "program": "VASP 6.6.1", "values": {"formation energy": -2.287}, "volume_above_measured_percent": 0.1, "magnetic_order": "antiferromagnetic", "notes_on_the_results": {"notes": ["Its formation energy is from antiferromagnetic distorted δ-Mn (space group I4/mmm, not its usual form), bcc Ta (space group Im-3m) and O₂ molecules."]}}, {"method": "revTPSS", "program": "VASP 6.6.1", "notes": ["In our tests this functional took one or more elements, which it isn't run on, to energies that seem too low by over 0.1 eV per atom. A compound could do the same."], "values": {"formation energy": -2.159}, "volume_above_measured_percent": 0.5, "magnetic_order": "antiferromagnetic"}, {"method": "r²SCAN", "program": "our DFT code", "values": {"formation energy": -2.581, "cohesive energy": 6.3}, "volume_above_measured_percent": 0.6, "magnetic_order": "antiferromagnetic", "vCPU_hours": 9.4, "longest_run": "Our DFT code, r²SCAN single point with band energies (52 atoms, 4×4×4 k-mesh, bands at 27 k-points, spin-polarised): 3.3 min on 16 vCPUs (AMD EPYC)", "notes_on_the_results": {"notes": ["Its formation energy is from antiferromagnetic δ-Mn (space group Im-3m, lower in r²SCAN than its usual form), bcc Ta (space group Im-3m) and O₂ molecules."]}}, {"method": "r²SCAN", "program": "VASP 6.6.1", "values": {"formation energy": -2.591, "cohesive energy": 6.28}, "volume_above_measured_percent": 0.7, "magnetic_order": "antiferromagnetic", "notes_on_the_results": {"notes": ["Its formation energy is from antiferromagnetic δ-Mn (space group Im-3m, lower in r²SCAN than its usual form), bcc Ta (space group Im-3m) and O₂ molecules."]}}, {"method": "r²SCAN+D3", "program": "our DFT code", "caution": "Some of these results are doubtful; see the notes after them.", "values": {"formation energy": -2.618}, "volume_above_measured_percent": -0.5, "magnetic_order": "antiferromagnetic", "vCPU_hours": 7.7, "longest_run": "Our DFT code, r²SCAN+D3 relaxation (52 atoms, 3×3×3 k-mesh, spin-polarised, 5 steps): 1.9 min on 16 vCPUs (AMD EPYC)"}, {"method": "r²SCAN+D4", "program": "our DFT code", "values": {"formation energy": -2.631}, "volume_above_measured_percent": -0.1, "magnetic_order": "antiferromagnetic", "vCPU_hours": 8.9, "longest_run": "Our DFT code, r²SCAN+D4 single point with band energies (52 atoms, 4×4×4 k-mesh, bands at 27 k-points, spin-polarised): 1.9 min on 16 vCPUs (Intel Xeon)"}, {"method": "r²SCAN+rVV10", "program": "our DFT code", "values": {"formation energy": -2.619, "cohesive energy": 6.45}, "volume_above_measured_percent": -0.5, "magnetic_order": "antiferromagnetic", "vCPU_hours": 8.5, "longest_run": "Our DFT code, r²SCAN+rVV10 relaxation (52 atoms, 3×3×3 k-mesh, spin-polarised, 7 steps): 2.3 min on 16 vCPUs (Intel Xeon)", "notes_on_the_results": {"notes": ["Its formation energy is from antiferromagnetic δ-Mn (space group Im-3m, lower in r²SCAN+rVV10 than its usual form), bcc Ta (space group Im-3m) and O₂ molecules."]}}, {"method": "r²SCAN+rVV10, corrected for spin–orbit coupling", "program": "our DFT code", "structure_from": "r²SCAN+rVV10", "spin_orbit_shift_from": {"formation energy": "r²SCAN+rVV10+SOC in our DFT code"}, "values": {"formation energy": -2.617}, "vCPU_hours": 1.6, "longest_run": "Our DFT code, r²SCAN+rVV10+SOC single point with band energies (52 atoms, 16 k-points, bands at 9 k-points): 6.1 min on 16 vCPUs (AMD EPYC)", "notes_on_the_results": {"notes": ["Its formation energy is from antiferromagnetic δ-Mn (space group Im-3m, lower in r²SCAN+rVV10 than its usual form), bcc Ta (space group Im-3m) and O₂ molecules."]}}, {"method": "r²SCAN, corrected for spin–orbit coupling", "program": "our DFT code", "structure_from": "r²SCAN", "spin_orbit_shift_from": {"formation energy": "r²SCAN+SOC in our DFT code"}, "values": {"formation energy": -2.579}, "vCPU_hours": 2.9, "longest_run": "Our DFT code, r²SCAN+SOC single point with band energies (52 atoms, 16 k-points, bands at 9 k-points): 11 min on 16 vCPUs (AMD EPYC)", "notes_on_the_results": {"notes": ["Its formation energy is from antiferromagnetic δ-Mn (space group Im-3m, lower in r²SCAN than its usual form), bcc Ta (space group Im-3m) and O₂ molecules."]}}], "functionals with a Hubbard U": [{"method": "PBE+U", "program": "our DFT code", "is_fitted_to_such_measurements": true, "notes": ["The reference energies of O₂, F₂, Cl₂ and each metal with a U, and most values of U, were fitted to measured formation enthalpies, which may have included this crystal's."], "values": {"formation energy": -2.697}, "volume_above_measured_percent": 5.9, "magnetic_order": "antiferromagnetic", "vCPU_hours": 6.6, "longest_run": "Our DFT code, PBE+U single point with band energies (52 atoms, 4×4×4 k-mesh, bands at 27 k-points, spin-polarised): 1.9 min on 16 vCPUs (AMD EPYC)"}, {"method": "r²SCAN+U", "program": "our DFT code", "is_fitted_to_such_measurements": true, "notes": ["The reference energies of O₂, F₂, Cl₂ and each metal with a U, and most values of U, were fitted to measured formation enthalpies, which may have included this crystal's."], "values": {"formation energy": -2.684}, "volume_above_measured_percent": 1.7, "magnetic_order": "antiferromagnetic", "vCPU_hours": 6.7, "longest_run": "Our DFT code, r²SCAN+U single point (52 atoms, 4×4×4 k-mesh, spin-polarised): 3.1 min on 4 vCPUs (Intel Xeon 6975P-C)"}, {"method": "r²SCAN+U, corrected for spin–orbit coupling", "program": "our DFT code", "structure_from": "r²SCAN+U", "spin_orbit_shift_from": {"formation energy": "r²SCAN+U+SOC in our DFT code"}, "is_fitted_to_such_measurements": true, "notes": ["The reference energies of O₂, F₂, Cl₂ and each metal with a U, and most values of U, were fitted to measured formation enthalpies, which may have included this crystal's."], "values": {"formation energy": -2.682}, "vCPU_hours": 2.4, "longest_run": "Our DFT code, r²SCAN+U+SOC single point with band energies (52 atoms, 16 k-points, bands at 9 k-points): 9.2 min on 16 vCPUs (AMD EPYC)"}], "hybrid functionals": [{"method": "B3LYP", "program": "our DFT code", "values": {"formation energy": -2.677}, "volume_above_measured_percent": 4.4, "magnetic_order": "antiferromagnetic", "vCPU_hours": 24, "longest_run": "Our DFT code, B3LYP single point (52 atoms, 2×2×2 k-mesh, spin-polarised): 8.8 min on 32 vCPUs (Intel Xeon)"}, {"method": "HSE06", "program": "our DFT code", "values": {"formation energy": -2.512}, "volume_above_measured_percent": 1.5, "magnetic_order": "antiferromagnetic", "vCPU_hours": 22, "longest_run": "Our DFT code, HSE06 single point (52 atoms, 2×2×2 k-mesh, spin-polarised): 9.6 min on 32 vCPUs (Intel Xeon)"}, {"method": "HSEsol", "program": "our DFT code", "values": {"formation energy": -2.572}, "volume_above_measured_percent": -1.2, "magnetic_order": "antiferromagnetic", "vCPU_hours": 54, "longest_run": "Our DFT code, HSEsol relaxation (52 atoms, 2×2×2 k-mesh, spin-polarised, 7 steps): 47 min on 32 vCPUs (Intel Xeon)"}, {"method": "PBE0", "program": "our DFT code", "values": {"formation energy": -2.532}, "volume_above_measured_percent": 1.5, "magnetic_order": "antiferromagnetic", "vCPU_hours": 26, "longest_run": "Our DFT code, PBE0 single point (52 atoms, 2×2×2 k-mesh, spin-polarised): 9.8 min on 32 vCPUs (Intel Xeon)"}, {"method": "r²SCAN0", "program": "our DFT code", "values": {"formation energy": -2.727}, "volume_above_measured_percent": 0.0, "magnetic_order": "antiferromagnetic", "vCPU_hours": 21, "longest_run": "Our DFT code, r²SCAN0 single point (52 atoms, 2×2×2 k-mesh, spin-polarised): 10 min on 32 vCPUs (Intel Xeon)"}, {"method": "r²SCANh", "program": "our DFT code", "values": {"formation energy": -2.653}, "volume_above_measured_percent": 0.4, "magnetic_order": "antiferromagnetic", "vCPU_hours": 22, "longest_run": "Our DFT code, r²SCANh single point (52 atoms, 2×2×2 k-mesh, spin-polarised): 7.2 min on 32 vCPUs (Intel Xeon)"}, {"method": "HSE06, corrected for spin–orbit coupling", "program": "our DFT code", "structure_from": "HSE06", "spin_orbit_shift_from": {"formation energy": "r²SCAN+SOC in our DFT code"}, "values": {"formation energy": -2.509}, "vCPU_hours": 1.8, "longest_run": "Our DFT code, r²SCAN+SOC single point with band energies (52 atoms, 16 k-points, bands at 9 k-points): 6.8 min on 16 vCPUs (AMD EPYC)"}]}, "without_a_value": [{"methods": ["AM05 in VASP"], "why": "It ran, and gave no value of this that we count. Its report says: Elemental O couldn't be calculated in AM05, so there is no formation energy."}, {"methods": ["LAK in VASP", "SCAN in VASP"], "why": "It gave no result. The electrons did not reach self-consistency."}, {"methods": ["r²SCAN in ABINIT"], "why": "It gave no result. It was stopped before it finished."}, {"methods": ["r²SCAN-L in VASP"], "why": "Our set-up doesn't run it."}, {"methods": ["OFR2 in VASP"], "why": "Our set-up doesn't run it."}], "notes_on_the_results": {"notes_on_several_methods": [{"methods": ["BLYP", "PBE", "PBEsol", "revPBE", "RPBE", "BEEF-vdW"], "note": "Its formation energy is from α-Mn (space group I-43m, taken as ferrimagnetic, unlike the real metal), bcc Ta (space group Im-3m) and O₂ molecules."}, {"methods": ["optB86b-vdW", "optB88-vdW", "PBE+D3", "rev-vdW-DF2", "revPBE+D3", "rVV10", "vdW-DF2", "revTPSS"], "note": "Its formation energy is from antiferromagnetic γ-Mn (space group I4/mmm, not its usual form), bcc Ta (space group Im-3m) and O₂ molecules."}, {"methods": ["PBE+D3", "revPBE+D3", "r²SCAN+D3", "HSE06+D3"], "note": "D3's coefficients change steeply with this crystal's size, which may have given it a false cell, energy, modulus or magnetic order."}, {"methods": ["r²SCAN+D3", "r²SCAN+D4", "B3LYP", "HSE06", "HSEsol", "PBE0", "r²SCAN0", "r²SCANh", "HSE06, corrected for spin–orbit coupling"], "note": "Its formation energy is from antiferromagnetic δ-Mn (space group Im-3m, not its usual form), bcc Ta (space group Im-3m) and O₂ molecules."}]}}